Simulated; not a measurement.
{"material": "amorphous SiO₂/largely crystalline HfO₂ with an oxide layer of Ag, at 10.9×10¹⁴ cations/cm²", "family": "thinner and thicker dipole layers between amorphous silica and largely crystalline hafnia", "design": {"dopant": "Ag", "codopant": null, "share": 50, "cations": 12}, "added_cations_1e14_per_cm2": {"Ag": 10.88}, "method": "Learned potentials made this structure. NEP89 quenched the two films, and PET-MAD relaxed them, and then, with every mass set to 25 u, melted the middle of the stack at 5000 K, held it at 3200 K for 4.5 ps, cooled it to 1400 K in 9 ps and then to 100 K, and relaxed it. r²SCAN at 500 eV (PAW, Γ point, dipole correction) then relaxed it for up to 12 steps, towards 0.12 eV/Å. Atoms tagged 0 stayed where the potentials put them, and those tagged 2 moved as one body. The undoped stacks' and crystalline oxides' values were calculated beforehand in the DFT code, with the same PAW files. A threshold shift is the vacuum step of a blank, which is the same stack with a layer of HfO₂, less this stack's. The blank's layer has as many cations as this one. What HSE06 adds to the blank is taken from a blank with eight. No cell was tested for whether bonds still join the silica to the hafnia.", "check_against_measurements": "At this dose the method failed its check. With La, Al and Y, mean shifts from the blank were 0.37 V off, where predicting no shift gives 0.29, though the three came out in the measured order. From the stack with no layer, which wasn't the check's zero, they were 0.20 V off. The measured values were interpolated or scaled from other doses, and the other elements and quantities are unchecked at this one. No measured shift was compared for Ag.", "limits": "There is no silicon channel, gate metal or fixed charge, and the layer was put at the interface by hand. The potentials have no explicit long-range electrostatics. PET-MAD's energies favour large dipoles more than r²SCAN's do, so it probably exaggerates differences between layers. The slab's free faces can set its gap. The melt's height is fixed by an assumed volume for each oxide, which the added thickness mostly repeats.", "note": "This is one small glass. Its step scatters from glass to glass by 0.6 to 1.2 V, depending on the layer, so only the mean of many is a prediction. A state's shares are as the DFT code divides it among the atoms, and another division would give other shares.", "zero_of_the_shifts": "The blank only adds HfO₂ to HfO₂, which should shift nothing, yet its vacuum step lies 0.41 ± 0.05 V from that of the stack with no layer, for an unknown cause. So the zero of these shifts is unsure by about that much, and those from the blank were mostly more negative than the measured ones.", "threshold_shift_of_all_cells_V": {"mean": -1.134, "standard_error": 0.082, "cells": 111, "mean_from_the_stack_with_no_layer": -0.73}, "r2SCAN": {"vacuum_step_hafnia_less_silica_eV": -0.702, "slab_gap_eV": 1.715, "highest_filled_state_shares": {"Si": 0.01, "O": 0.4, "Hf": 0.02, "Ag": 0.58}, "lowest_empty_state_shares": {"Si": 0.02, "O": 0.38, "Hf": 0.03, "Ag": 0.58}, "threshold_shift_V": -1.548, "largest_force_left_eV_per_angstrom": 0.105, "dopants": {"Ag": {"effective_coordination_number": 2.49, "oxygen_bond_angstrom": 2.219, "share_of_its_oxygens_on_Si": 0.42, "share_of_its_oxygens_on_Hf": 0.68}}, "Si_O_Si_bridges": 45, "oxygens_on_one_Si": 6, "O_O_bonds": 0}, "structure_from_the_learned_potentials": {"cell_angstrom": [10.5, 10.5, 30.0], "elements": "Si O O O O Si Si O O O Si O Si O O Si Si O Si Si O O O O O O O Si O O Si O O O O O O O Si O Si Si O O Si O Si O O O O Si O O O O Si O O O Si O O Si O O Si O O Si Si Si O Hf Hf O O O O O O O O Hf O Hf O O O O O Hf O Hf O Hf O O O O O Hf Hf O O Hf Hf O O O O O Hf Hf O O O O Hf Hf O O O O Hf Hf O O O O Hf Hf O O Hf Hf O Hf Hf O O O Hf O Ag O Ag Ag O Ag Ag Ag O Ag O O Ag Ag Ag Ag Ag O", "tags": "000001011011011100101010101100101100001101100101011011011110000110100100221222121111112221212121122121112212111222111122122112111222222112212211111111111111111111", "positions_angstrom": [[2.89, 8.423, 6.033], [7.888, 6.806, 6.381], [8.286, 2.009, 7.359], [9.665, 8.575, 5.885], [4.387, 8.602, 5.457], [4.891, 0.539, 15.475], [6.776, 9.222, 8.914], [4.167, 3.462, 10.074], [0.307, 4.032, 13.571], [8.072, 8.752, 8.05], [0.754, 9.717, 12.584], [0.302, 6.77, 10.098], [1.938, 3.24, 7.1], [7.098, 0.264, 9.377], [7.666, 8.549, 12.479], [9.474, 5.874, 10.081], [1.843, 8.073, 8.574], [3.144, 2.26, 6.62], [8.941, 8.314, 11.471], [1.388, 6.0, 6.574], [6.217, 2.304, 10.789], [4.971, 0.527, 5.867], [2.31, 9.271, 12.615], [1.742, 9.541, 5.675], [9.867, 4.614, 11.036], [8.966, 5.626, 8.569], [8.472, 6.896, 10.832], [0.634, 4.473, 12.114], [0.643, 9.047, 8.033], [0.4, 2.81, 6.795], [9.888, 0.511, 10.285], [2.182, 4.626, 6.337], [4.902, 8.626, 12.676], [3.882, 0.141, 14.19], [7.006, 9.18, 5.622], [5.868, 2.868, 6.312], [1.496, 6.551, 8.106], [10.315, 5.756, 6.277], [3.612, 9.161, 13.571], [6.226, 8.512, 10.278], [8.16, 8.385, 6.456], [7.185, 1.008, 10.794], [5.149, 9.619, 16.227], [10.125, 0.452, 6.405], [8.85, 5.644, 6.946], [1.752, 3.544, 11.32], [0.329, 9.528, 6.495], [2.29, 8.102, 10.151], [4.987, 1.571, 8.371], [4.119, 1.535, 16.5], [1.425, 6.002, 12.235], [9.874, 1.693, 7.377], [0.614, 0.295, 11.334], [6.413, 0.13, 11.913], [2.157, 7.042, 5.597], [3.27, 8.105, 14.753], [6.232, 9.015, 11.856], [2.821, 5.606, 10.149], [10.325, 8.383, 12.311], [5.635, 9.435, 7.787], [4.702, 1.822, 6.778], [6.578, 3.609, 8.673], [3.113, 8.473, 7.65], [1.769, 6.669, 10.771], [8.73, 1.424, 11.024], [1.97, 3.516, 8.684], [2.657, 4.003, 10.052], [10.328, 1.296, 8.861], [8.047, 4.34, 6.481], [5.437, 2.742, 9.428], [7.188, 3.207, 7.203], [5.518, 9.542, 6.174], [3.567, 2.145, 22.715], [0.066, 0.674, 24.108], [1.597, 7.489, 19.261], [7.062, 2.144, 22.72], [5.311, 4.632, 24.485], [5.317, 7.073, 24.536], [5.291, 0.529, 19.992], [5.318, 9.881, 24.481], [7.025, 8.915, 18.891], [5.155, 4.165, 14.542], [8.82, 8.893, 20.825], [3.68, 9.928, 20.445], [2.158, 5.704, 19.968], [0.235, 4.683, 20.379], [0.063, 4.672, 22.528], [0.061, 7.396, 22.723], [0.072, 9.923, 22.524], [5.336, 3.356, 20.949], [1.819, 9.878, 24.479], [5.567, 7.382, 19.219], [3.564, 4.673, 22.529], [2.228, 1.494, 17.901], [0.064, 2.147, 22.722], [6.913, 4.531, 20.338], [1.793, 8.753, 20.895], [3.564, 7.393, 22.725], [8.812, 4.632, 24.484], [5.019, 5.596, 19.883], [7.069, 7.392, 22.717], [3.458, 8.462, 16.796], [8.832, 7.805, 18.971], [1.72, 3.392, 20.945], [1.818, 1.82, 24.531], [3.567, 0.674, 24.106], [3.537, 4.171, 20.298], [8.81, 7.076, 24.543], [5.387, 8.597, 20.925], [3.327, 2.984, 18.761], [0.242, 1.237, 18.558], [3.57, 9.918, 22.524], [7.065, 5.926, 24.112], [8.813, 3.262, 23.01], [10.274, 6.553, 19.714], [8.597, 2.337, 16.649], [2.451, 10.111, 17.179], [8.667, 0.876, 19.962], [7.063, 0.676, 24.111], [8.814, 8.512, 23.008], [2.17, 0.603, 19.915], [1.812, 4.628, 24.484], [8.818, 9.885, 24.476], [3.616, 8.414, 19.026], [9.064, 2.484, 18.559], [1.814, 8.509, 23.008], [0.12, 8.967, 18.859], [8.912, 7.836, 16.996], [5.081, 7.2, 17.3], [5.312, 1.825, 24.538], [5.314, 3.264, 23.01], [5.317, 8.51, 23.009], [1.808, 7.07, 24.537], [7.065, 9.922, 22.527], [0.06, 5.924, 24.113], [7.077, 10.194, 20.437], [10.363, 3.972, 18.581], [1.815, 3.262, 23.008], [3.562, 5.924, 24.115], [8.866, 3.761, 20.816], [8.812, 1.825, 24.537], [7.066, 4.67, 22.529], [0.155, 10.392, 20.188], [1.961, 7.133, 17.305], [10.018, 8.934, 15.604], [7.422, 6.365, 19.502], [1.459, 4.997, 16.937], [9.596, 3.295, 15.077], [7.209, 3.35, 18.815], [3.386, 3.501, 15.416], [5.18, 5.696, 15.892], [1.063, 1.356, 15.059], [1.638, 2.82, 16.448], [2.577, 5.891, 14.413], [6.228, 1.155, 14.829], [9.168, 9.498, 10.341], [7.116, 8.735, 16.273], [8.36, 0.546, 15.022], [5.529, 2.188, 18.116], [5.527, 2.563, 13.057], [6.783, 3.353, 15.812], [0.206, 10.254, 14.005]]}, "structure_after_r2SCAN": {"cell_angstrom": [10.5, 10.5, 30.0], "elements": "Si O O O O Si Si O O O Si O Si O O Si Si O Si Si O O O O O O O Si O O Si O O O O O O O Si O Si Si O O Si O Si O O O O Si O O O O Si O O O Si O O Si O O Si O O Si Si Si O Hf Hf O O O O O O O O Hf O Hf O O O O O Hf O Hf O Hf O O O O O Hf Hf O O Hf Hf O O O O O Hf Hf O O O O Hf Hf O O O O Hf Hf O O O O Hf Hf O O Hf Hf O Hf Hf O O O Hf O Ag O Ag Ag O Ag Ag Ag O Ag O O Ag Ag Ag Ag Ag O", "tags": "000001011011011100101010101100101100001101100101011011011110000110100100221222121111112221212121122121112212111222111122122112111222222112212211111111111111111111", "positions_angstrom": [[2.89, 8.423, 6.033], [7.888, 6.806, 6.381], [8.286, 2.009, 7.359], [9.665, 8.575, 5.885], [4.387, 8.602, 5.457], [5.151, 0.646, 15.336], [6.776, 9.222, 8.914], [4.192, 3.479, 10.049], [0.363, 4.104, 13.553], [8.072, 8.752, 8.05], [0.887, 9.768, 12.534], [0.34, 6.804, 10.082], [1.938, 3.24, 7.1], [7.113, 0.262, 9.36], [7.755, 8.538, 12.485], [9.517, 5.894, 10.071], [1.843, 8.073, 8.574], [3.144, 2.26, 6.62], [9.033, 8.336, 11.479], [1.388, 6.0, 6.574], [6.228, 2.277, 10.771], [4.971, 0.527, 5.867], [2.45, 9.358, 12.539], [1.742, 9.541, 5.675], [9.946, 4.638, 11.01], [8.966, 5.626, 8.569], [8.543, 6.919, 10.843], [0.704, 4.52, 12.106], [0.643, 9.047, 8.033], [0.4, 2.81, 6.795], [9.919, 0.524, 10.286], [2.182, 4.626, 6.337], [4.995, 8.611, 12.654], [4.095, 0.233, 14.087], [7.006, 9.18, 5.622], [5.868, 2.868, 6.312], [1.496, 6.551, 8.106], [10.315, 5.756, 6.277], [3.741, 9.253, 13.518], [6.276, 8.498, 10.276], [8.16, 8.385, 6.456], [7.223, 1.004, 10.779], [5.438, 9.712, 16.059], [10.125, 0.452, 6.405], [8.85, 5.644, 6.946], [1.806, 3.566, 11.326], [0.329, 9.528, 6.495], [2.323, 8.114, 10.134], [4.987, 1.571, 8.371], [4.416, 1.65, 16.384], [1.497, 6.038, 12.214], [9.874, 1.693, 7.377], [0.68, 0.334, 11.287], [6.508, 0.112, 11.906], [2.157, 7.042, 5.597], [3.382, 8.23, 14.717], [6.327, 9.004, 11.857], [2.847, 5.615, 10.105], [10.437, 8.438, 12.285], [5.635, 9.435, 7.787], [4.702, 1.822, 6.778], [6.578, 3.609, 8.673], [3.113, 8.473, 7.65], [1.814, 6.682, 10.748], [8.761, 1.45, 10.997], [1.97, 3.516, 8.684], [2.683, 4.01, 10.042], [10.328, 1.296, 8.861], [8.047, 4.34, 6.481], [5.449, 2.733, 9.428], [7.188, 3.207, 7.203], [5.518, 9.542, 6.174], [3.936, 2.303, 22.602], [0.436, 0.833, 23.995], [1.939, 7.628, 19.178], [7.432, 2.302, 22.606], [5.681, 4.79, 24.372], [5.687, 7.231, 24.422], [5.657, 0.671, 19.906], [5.688, 10.04, 24.368], [7.39, 9.054, 18.762], [5.382, 4.309, 14.451], [9.171, 9.021, 20.72], [4.043, 10.077, 20.33], [2.516, 5.847, 19.868], [0.608, 4.827, 20.274], [0.433, 4.831, 22.414], [0.43, 7.554, 22.609], [0.441, 10.082, 22.41], [5.687, 3.506, 20.841], [2.188, 10.037, 24.366], [5.924, 7.521, 19.114], [3.933, 4.831, 22.416], [2.555, 1.64, 17.806], [0.434, 2.305, 22.608], [7.258, 4.683, 20.235], [2.148, 8.912, 20.788], [3.934, 7.552, 22.612], [9.182, 4.79, 24.37], [5.38, 5.735, 19.761], [7.438, 7.55, 22.603], [3.768, 8.591, 16.727], [9.182, 7.919, 18.869], [2.092, 3.535, 20.837], [2.188, 1.978, 24.418], [3.937, 0.832, 23.993], [3.898, 4.318, 20.177], [9.18, 7.235, 24.429], [5.758, 8.742, 20.813], [3.66, 3.168, 18.614], [0.585, 1.377, 18.487], [3.94, 10.077, 22.411], [7.434, 6.084, 23.999], [9.182, 3.42, 22.897], [10.63, 6.689, 19.634], [8.844, 2.395, 16.668], [2.806, 10.243, 17.148], [9.029, 1.009, 19.911], [7.433, 0.835, 23.997], [9.184, 8.67, 22.894], [2.54, 0.756, 19.816], [2.182, 4.787, 24.37], [9.188, 10.043, 24.362], [3.975, 8.545, 18.938], [9.401, 2.626, 18.546], [2.183, 8.668, 22.894], [0.456, 9.103, 18.749], [9.212, 7.854, 16.898], [5.411, 7.328, 17.206], [5.682, 1.983, 24.424], [5.683, 3.422, 22.897], [5.687, 8.668, 22.895], [2.178, 7.229, 24.424], [7.434, 10.08, 22.414], [0.429, 6.083, 24.0], [7.436, 10.314, 20.325], [10.722, 4.103, 18.489], [2.185, 3.42, 22.894], [3.931, 6.082, 24.002], [9.229, 3.88, 20.692], [9.182, 1.983, 24.424], [7.435, 4.828, 22.415], [0.516, 10.518, 20.085], [2.284, 7.26, 17.234], [10.252, 9.002, 15.53], [7.771, 6.508, 19.409], [1.739, 5.117, 16.854], [9.83, 3.388, 15.151], [7.529, 3.496, 18.725], [3.605, 3.617, 15.299], [5.398, 5.797, 15.839], [1.293, 1.414, 14.981], [1.873, 2.895, 16.334], [2.788, 6.013, 14.394], [6.472, 1.278, 14.677], [9.208, 9.515, 10.338], [7.398, 8.766, 16.123], [8.576, 0.652, 15.125], [5.854, 2.308, 17.986], [5.708, 2.697, 13.006], [7.049, 3.483, 15.718], [0.404, 10.328, 13.955]]}, "run_times": ["melt and quench of 2 cells with the learned potential PET-MAD, 64 runs (162 atoms): 2,714 to 6,648 s each on 4 vCPUs (AMD EPYC, Intel Xeon).", "r²SCAN relaxation, 126 runs (162 atoms): 126 to 1,139 s each on 16 vCPUs (AMD EPYC, Intel Xeon).", "HSE06 single point, 3 runs (162 atoms): 479 to 527 s each on 16 vCPUs (AMD EPYC)."]}